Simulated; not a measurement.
{"formula": "CsNiPu2Se4", "space_group": "Cmcm", "property": "plasma frequency and Fermi velocity", "method": {"name": "r²SCAN+rVV10", "program": "The DFT code and BoltzTraP2 26.3.1", "known_error": "In our tests on 28 metals, its plasma frequencies missed the measured ones by 13% in the median and were mostly too high, most of all in the magnets Fe and FeSn, at 1.7 and 2.6 times the measured."}, "notes": ["BoltzTraP2 interpolated the bands from 258 irreducible k-points. The sums over the Fermi surface are at 300 K, without spin–orbit coupling. The plasma frequency is Drude's, unscreened. All electrons are taken to have one mean free path λ, which isn't calculated. Correlations that make electrons heavier are left out.", "In reality an actinide's 5f bands are much changed by spin–orbit coupling and by correlation, which are left out, so these figures are only a rough guide wherever those bands reach the Fermi level.", "These are the figures of the magnetic order that is given, and can change much with that order.", "The remaining notes are on the crystal's structure and ground state.", "A partly filled 5f shell has several states in r²SCAN, and a calculation can end in one that is up to 0.1 eV per atom above the lowest, with another gap and another ranking of the magnetic orders. In our tests, r²SCAN's volumes for metals with moments on plutonium ran from 6% too small to 10% too large.", "The ground state's moments on plutonium are the spins alone, without the orbital moments that spin–orbit coupling brings. The real moments on plutonium, and their order, may be quite different, and in many such metals they vanish.", "DFT can miss strong correlation in the 5f bands of plutonium, so the real states at the Fermi level may be quite different.", "Without a U, r²SCAN+rVV10 can turn an insulating sulfide or selenide with moments into a metal, as r²SCAN did GaV₄S₈ in our tests, though most such metals had no gap in HSE06 either.", "r²SCAN+rVV10 can give a metal moments that are too large, or that the real one lacks, and can choose the wrong order."], "caution": "The crystal's structure or ground state is in some doubt; see the notes after the results.", "values": {"plasma_frequency_eV": 0.88, "rms_fermi_velocity_1e5_m_per_s": 1.51, "resistivity_times_mean_free_path_1e-16_ohm_m2": 106, "lowest_plasma_frequency_eV": 0.52, "highest_plasma_frequency_eV": 1.06, "resistivity_times_mean_free_path_along_best_axis_1e-16_ohm_m2": 65.8, "resistivity_times_mean_free_path_along_worst_axis_1e-16_ohm_m2": 282, "spin_polarisation_of_current_percent": 100}, "structure": {"cell": {"a": 4.195, "b": 14.751, "c": 14.361}, "sites": [["Cs", "4c", 0, 0.104, 0.25], ["Ni", "4c", 0, 0.8345, 0.25], ["Pu", "8f", 0, 0.3663, 0.0581], ["Se", "4a", 0, 0, 0], ["Se", "4c", 0, 0.4159, 0.25], ["Se", "8f", 0, 0.257, 0.6116]], "relaxed_in": "r²SCAN+rVV10", "starting_structure": "a calculated one from the Alexandria database"}, "ground_state": {"method": "r²SCAN+rVV10", "program": "dft", "energy_above_hull_meV_per_atom": 30, "magnetic_order": "ferrimagnetic", "kind_of_order_is_decided_in_this_method": false}, "notes_on_the_results": {"notes": ["The plasma frequency is 1.06 eV along a, 0.96 along c and 0.52 along b, with a root mean square of 0.88.", "The resistivity times λ is 65.8 × 10⁻¹⁶ Ω m² along a, 104 along c and 282 along b, with a harmonic mean of 106.", "The mean plasma frequency is 0.88 eV for the majority spin and 0.00 eV for the minority spin, which add in squares. In these sums the two spins have 0.36 and 0.00 states per eV and atom. With one relaxation time, the current's spin polarisation is 100%, in favour of the majority spin.", "The remaining notes are on the crystal's structure and ground state.", "The magnetic order is undecided, since the lowest states are too close to rank with confidence."]}, "run_times": {"this_property": ["r²SCAN+rVV10 single point with band energies, 5 runs (16 atoms, 192 k-points, spin-polarised): from 78 s (bands at 50 k-points) to 17 min (bands at 320 k-points) on 16 vCPUs, summing to 36 min.", "BoltzTraP2, band interpolation and Boltzmann transport, 3 runs (16 atoms, 14 bands): from 4 s (50 irreducible k-points) to 8 s (258 irreducible k-points) on 4 vCPUs (Intel Xeon), summing to 16 s.", "Together these used 9.7 vCPU-hours."]}}